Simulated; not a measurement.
{"formula": "HfTiCo2Cu2Al2", "space_group": "P-4m2", "property": "altermagnetism and spin splitting", "method": {"name": "r²SCAN", "program": "dft", "known_error": "Its classing of a given order agreed with a second analysis for all 137 antiferromagnets in our tests, so it is as sure as the calculated order and structure."}, "notes": ["In the calculated order, spins are opposed in half of the Co–Co pairs at 4.15 Å and in half at 4.25 Å. The real crystal's pattern can be another.", "The values leave out spin–orbit coupling.", "The remaining notes are on the crystal's structure and ground state.", "r²SCAN puts the magnetic metals Cr, Fe and Co too low in energy beside many of their compounds, so one that has been made can seem unstable, most of all where that element is among its competing phases.", "r²SCAN can give a metal moments that are too large, or that the real one lacks, and can choose the wrong order."], "values": {"is_altermagnet": false, "largest_spin_moment_within_a_sphere_μB": 1.36, "best_other_order_less_best_altermagnet_meV_per_magnetic_atom": -48}, "structure": {"cell": {"a": 4.245, "c": 6.052}, "sites": [["Hf", "1a", 0, 0, 0], ["Ti", "1c", 0.5, 0.5, 0.5], ["Co", "2g", 0, 0.5, 0.2633], ["Cu", "2g", 0, 0.5, 0.7372], ["Al", "1b", 0.5, 0.5, 0], ["Al", "1d", 0, 0, 0.5]], "relaxed_in": "r²SCAN", "starting_structure": "a calculated one from the Open Quantum Materials Database"}, "ground_state": {"method": "r²SCAN", "program": "dft", "energy_above_hull_meV_per_atom": 77, "magnetic_order": "antiferromagnetic"}, "notes_on_the_results": {"notes": ["It isn't an altermagnet, since a translation takes one spin's atoms to the other's, which makes the two spins' bands the same at every k-point. Of the orders that were searched, the best altermagnet lies 48 meV per Co higher. That compares the best order of each sort on the structure and k-points of the search's rougher runs, and so leaves out what each gains by relaxing."]}}